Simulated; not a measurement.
{"title": "CH₃* → CH₃(g), at a surface In atom on InAs(110)", "sort": "desorption of a radical", "process": "epitaxy on InAs from the vapour, or its doping, pretreatment or contamination", "equation": "CH₃* → CH₃(g)", "surface": "InAs(110): unreconstructed, and the face of cleavage rather than the usual one of growth. It is clean but for the reacting site. The site is two bonded surface atoms (In and As), of which the first bears CH₃ and the second nothing. The step takes place at the first of those two atoms. In the equation, * marks a group on the surface.", "series": [{"series": "desorption of a radical, as the crystal changes (reaction: CH₃* → CH₃(g); face: (110); cover of the other sites: none; other atom's group: nothing)", "what_changes": "the crystal", "here": "InAs, at a surface In atom"}, {"series": "desorption of a radical, as the reaction changes (crystal: InAs; face: (110); cover of the other sites: none; other atom's group: nothing; at a surface In atom)", "what_changes": "the reaction", "here": "CH₃* → CH₃(g)"}, {"series": "desorption of a radical, as the face changes (reaction: CH₃* → CH₃(g); crystal: InAs; cover of the other sites: none; other atom's group: nothing)", "what_changes": "the face", "here": "(110), at a surface In atom"}], "method": {"slab": "The slab has 5 atomic layers, and was built at the bulk's r²SCAN+rVV10 lattice constants. Its lowest layer is held, as is the underside's ending of H. The top's reconstruction and cover were chosen, and weren't tested against others. For this record DFT relaxed all but the 24 held atoms of the slab's 76 (In₃₀As₃₀CH₁₅), in a periodic cell of 12.90 by 12.17 Å at 90° (1.57 nm²) that is 25 Å high.", "dft": "Plane-wave PAW DFT in our DFT code, with a cutoff of 510 eV (around which the plane waves fade out), a 2×2 mesh of k-points shifted from Γ by 0.5 and 0.5 of a step, Gaussian smearing of 0.02 eV and a dipole correction. Each gas is one molecule in a box, at the same cutoff. Structures were converged on r²SCAN+rVV10's own forces, to 0.03 eV/Å unless a doubt says otherwise, by our optimiser, in which a learned potential only chooses the next point. Each energy is then a single point with a search for lower electronic states, magnetic ones included. The values in HSE06-D3(BJ), rev-vdW-DF2, RPBE and ωB97M-V are such single points on r²SCAN+rVV10's structures, and not those methods' own minima or saddles. RPBE has no dispersion term, so can put a state that dispersion binds, as it does a large adsorbed molecule, far too high.", "search": "Where a state's sites or forms were searched, that was done with the potential PET-MAD (PET-MAD-S 1.6, learned from r²SCAN without spin), with D3(BJ) added. DFT relaxed the lowest few, and its lowest is given, passing over any that were seen to have split or swapped atoms. A lower form may exist."}, "known_errors": ["Too few measurements were found to check this sort of step. Against the measured barrier to methyl's desorption from GaAs(001), whose face and coverage needn't be ours, r²SCAN+rVV10 was 0.37 eV too low (19% of its size). On the same structures the error was 0.26 eV (13%) in HSE06-D3(BJ), 0.36 eV (18%) in rev-vdW-DF2, 0.74 eV (38%) in RPBE.", "On our structures, mostly of non-metals, VASP's single points repeated 133 of r²SCAN+rVV10's barriers to 0.008 eV on average (1% of their mean size), and 159 reaction energies to 0.012 eV (1%). A finer k-mesh moved such values by under 0.01 eV on average (under 1%), and by 0.17 eV at most.", "Energies are electronic ones, extrapolated to no smearing, with no zero-point, thermal or entropy terms and no spin–orbit coupling. They hold for this slab and coverage, and the slab's size wasn't varied for this case."], "values": [{"quantity": "desorption energy", "definition": "The energy that it takes to break the In–C bond and carry the radical to the gas, with the surface relaxed before and after. No path between the two was calculated.", "eV": {"r²SCAN+rVV10": 1.03, "HSE06-D3(BJ)": 1.13, "rev-vdW-DF2": 1.13, "RPBE": 0.78}, "agreement": "The slab's 3 methods with dispersion agree on the sign, and span 0.10 eV, or 10% of r²SCAN+rVV10's value. RPBE, without dispersion, has the same sign as r²SCAN+rVV10."}], "states": {"about": "All of these are r²SCAN+rVV10's, unless a key names another method. An atom's number is its place in the cell, and a bonded neighbour is any atom within about 1.3 times the sum of the covalent radii, which at a saddle can be a mere contact. Atoms' moments are Hirshfeld's. A slab's gap and edges are those of the whole thin slab at its k-points, surface states and underside included, so they aren't the material's own. Those points omit Γ, so they can overstate even the slab's gap, and serve only to compare states. Where a molecule has no bound empty level, its LUMO is a state of its box. The dipole is the whole cell's, and is positive where its positive end is on top.", "each": [{"state": "the surface before", "formula": "In₃₀As₃₀CH₁₅", "forms_relaxed_by_dft": 2, "bonded_neighbours_Å": {"In8": "C73 2.17, As4 2.63, As20 2.68, As5 2.76", "C73": "H76 1.09, H75 1.09, H74 1.09, In8 2.17"}, "bader_charges_e": {"In8": 0.95, "C73": -0.37}, "moments_muB": {"cell": 1.0, "As5": 0.68}, "gap_eV": {"r²SCAN+rVV10": 0.69, "HSE06-D3(BJ)": 1.09}, "band_edges_from_the_vacuum_eV": {"r²SCAN+rVV10": {"highest_filled": -5.32, "lowest_empty": -4.62}, "HSE06-D3(BJ)": {"highest_filled": -5.47, "lowest_empty": -4.38}}, "dipole_e_Å": 0.14, "positions_Å": "As4 2.11 4.22 16.32; As5 6.34 4.65 15.85; In8 3.99 6.05 16.20; As20 4.30 7.43 13.93; C73 4.27 7.28 17.96; H74 3.43 7.97 18.05; H75 4.31 6.64 18.85; H76 5.19 7.85 17.87"}, {"state": "the surface after", "formula": "In₃₀As₃₀H₁₂", "forms_relaxed_by_dft": 2, "bonded_neighbours_Å": {"In8": "As20 2.60, As5 2.61, As4 2.61"}, "bader_charges_e": {"In8": 0.74}, "gap_eV": {"r²SCAN+rVV10": 1.79, "HSE06-D3(BJ)": 2.13}, "band_edges_from_the_vacuum_eV": {"r²SCAN+rVV10": {"highest_filled": -5.36, "lowest_empty": -3.57}, "HSE06-D3(BJ)": {"highest_filled": -5.51, "lowest_empty": -3.38}}, "dipole_e_Å": 0.12, "positions_Å": "As4 2.15 4.26 16.28; As5 6.46 4.26 16.28; In8 4.31 5.54 15.56; As20 4.30 7.52 13.86"}, {"state": "CH₃ in the gas", "formula": "CH₃", "bonded_neighbours_Å": {"C1": "H4 1.08, H3 1.08, H2 1.08"}, "bader_charges_e": {"C1": -0.1}, "moments_muB": {"molecule": 1.0, "C1": 0.82}, "homo_lumo_gap_eV": {"r²SCAN+rVV10": 3.84, "HSE06-D3(BJ)": 4.4}}]}, "run_times": ["relaxations with the learned potential PET-MAD and D3(BJ), 2 runs (72 to 76 atoms): 22 to 29 s each on 8 vCPUs (AMD EPYC).", "r²SCAN+rVV10 relaxation in our DFT code, with the learned potential PET-MAD choosing the steps, 4 runs (72 to 76 atoms): 77 to 1,567 s each on 16 vCPUs (AMD EPYC, Intel Xeon).", "r²SCAN+rVV10 single point in our DFT code, with a search for lower electronic states, 4 runs (72 to 76 atoms): 172 to 495 s each on 16 vCPUs (Intel Xeon, Intel Xeon 6975P-C).", "rev-vdW-DF2 single point in our DFT code, with a search for lower electronic states, 2 runs (72 to 76 atoms): 132 to 161 s each on 16 vCPUs (AMD EPYC, AMD EPYC 9755).", "RPBE single point in our DFT code, with a search for lower electronic states, 2 runs (72 to 76 atoms): 131 to 235 s each on 16 vCPUs (Intel Xeon).", "HSE06-D3(BJ) single point in our DFT code, with a search for lower electronic states, 2 runs (72 to 76 atoms): 23 to 24 s each on one H100.", "ωB97M-V single point in our DFT code, with a search for lower electronic states (72 atoms): 67 s on one H100.", "r²SCAN+rVV10 relaxation of a molecule in our DFT code, with the learned potential PET-MAD choosing the steps (4 atoms): 38 s on 8 vCPUs (AMD EPYC).", "r²SCAN+rVV10 single point of a molecule in our DFT code, with a search for lower electronic states (4 atoms): 19 s on 8 vCPUs (AMD EPYC).", "rev-vdW-DF2 single point of a molecule in our DFT code, with a search for lower electronic states (4 atoms): 12 s on 8 vCPUs (AMD EPYC).", "RPBE single point of a molecule in our DFT code, with a search for lower electronic states (4 atoms): 8 s on 8 vCPUs (AMD EPYC).", "HSE06-D3(BJ) single point of a molecule in our DFT code, with a search for lower electronic states (4 atoms): 12 s on 8 vCPUs (AMD EPYC).", "ωB97M-V single point of a molecule in our DFT code, with a search for lower electronic states (4 atoms): 27 s on 8 vCPUs (AMD EPYC)."]}